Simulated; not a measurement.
{"formula": "Y4CrOS6", "space_group": "Pmn2_1", "property": "surface energy and band edges", "of": {"face": "(1 1 0)", "termination": "half a plane of Cr, with 2 S at 0.55 Å beneath it as cut"}, "method": {"name": "r²SCAN on a slab, with HSE06 for the band edges that are marked so", "program": "dft"}, "notes": ["The cut leaves half of one plane on each side, and a face that ends in a whole plane can have very different values.", "The slab is bare and stoichiometric. A learned potential (PET-OMat) chose its cut and starting positions, from which r²SCAN relaxed it, with its middle held.", "The remaining notes are on the crystal's structure and ground state.", "r²SCAN can choose the wrong magnetic order, or give one to a crystal that really has none.", "r²SCAN puts the magnetic metals Cr, Fe and Co too low in energy beside many of their compounds, so this crystal's energy above the hull may be too high."], "caution": "Some of these results are doubtful; see the notes after them.", "structure": {"cell": {"a": 9.067, "b": 15.716, "c": 6.538}, "sites": [["Y", "2a", 0, 0.0496, 0], ["Y", "2a", 0, 0.45, 0.4601], ["Y", "2a", 0, 0.5836, 0.9908], ["Y", "2a", 0, 0.8996, 0.5306], ["Y", "4b", 0.1999, 0.6506, 0.4628], ["Y", "4b", 0.2072, 0.8545, 0.9946], ["Cr", "2a", 0, 0.252, 0.8199], ["Cr", "2a", 0, 0.2531, 0.3192], ["O", "2a", 0, 0.5823, 0.3333], ["O", "2a", 0, 0.9162, 0.8688], ["S", "2a", 0, 0.1256, 0.6175], ["S", "2a", 0, 0.3772, 0.0533], ["S", "2a", 0, 0.7171, 0.7374], ["S", "2a", 0, 0.7779, 0.2473], ["S", "4b", 0.1858, 0.1873, 0.0983], ["S", "4b", 0.187, 0.3113, 0.5658], ["S", "4b", 0.1942, 0.9818, 0.2902], ["S", "4b", 0.2008, 0.5176, 0.7358]], "relaxed_in": "r²SCAN", "starting_structure": "a guess, made by putting other elements into another crystal's structure, and relaxing or resizing it with learned potentials", "slab": {"atoms": 144, "thickness_A": 23.6, "surface_cell": {"a": 6.54, "b": 18.14, "gamma": 90.0}}}, "values": {"surface_energy_J_per_m2": null, "ionisation_energy_eV": null, "electron_affinity_eV": null}, "ground_state": {"method": "r²SCAN", "program": "dft", "energy_above_hull_meV_per_atom": 60, "magnetic_order": "ferrimagnetic"}, "notes_on_the_results": {"notes": ["The slab, or the cell that it's set against, may not have kept the crystal's state of spins and orbitals, since the slab has under a quarter of that cell's gap. So its figures are unreliable, and none is given as a value.", "The cut breaks 13.5 Y–S (2.79 to 3.16 Å) and 10.1 Cr–S (2.45 to 2.80 Å) bonds per nm², besides 3.4 Y–Cr (3.26 to 3.35 Å) contacts, for the two new faces together.", "The remaining notes are on the crystal's structure and ground state.", "The crystal's relaxation began in space group P6_3mc with 24 atoms in the primitive cell, and didn't keep that symmetry.", "Its opposed Cr moments are equal, as in an antiferromagnet, and it counts as ferrimagnetic only because no symmetry relates their sites.", "Against the structure on which the magnetic orders were first compared, the lowest one's relaxation shifts atoms by up to 0.30 Å.", "Without a U, the gap in r²SCAN of a compound with moments on an open d shell can be several times too narrow."], "on_the_method": {"known_error": "None applies, since it gives no value."}}, "run_times": {"this_property": ["The learned potential PET-OMat, first guess at the structure, which DFT may not use (48 atoms): 12 s on 4 vCPUs (AMD EPYC).", "The learned potential PET-OMat, screening and relaxations of candidate slabs, 4 runs: from 2.4 min (at most 96 atoms, 1 face) to 8.0 min (at most 200 atoms, 5 faces) on 16 vCPUs, summing to 20 min.", "r²SCAN relaxation in a fixed cell, 9 runs (spin-polarised, cell with vacuum): from 83 s (48 atoms, 12 k-points, 7 steps) to 14 min (96 atoms, 18 k-points, 6 steps) on 16 vCPUs, summing to 51 min.", "r²SCAN relaxation in a fixed cell, 3 runs (144 atoms, spin-polarised, cell with vacuum): from 5.3 min (12 k-points, 6 steps) to 23 min (18 k-points, 9 steps) on 32 vCPUs, summing to 43 min.", "r²SCAN single point, 13 runs (spin-polarised): from 30 s (48 atoms, 6 k-points, cell with vacuum) to 6.8 min (96 atoms, 36 k-points, cell with vacuum) on 16 vCPUs, summing to 40 min.", "r²SCAN single point, 3 runs (144 atoms, spin-polarised, cell with vacuum): from 10 min (36 k-points) to 14 min (27 k-points) on 32 vCPUs, summing to 37 min.", "r²SCAN single point with band energies, 3 runs (spin-polarised): from 20 s (48 atoms, 8 k-points, bands at 1 k-point) to 5.0 min (96 atoms, 20 k-points, bands at 14 k-points, cell with vacuum) on 16 vCPUs, summing to 6.0 min.", "r²SCAN single point with band energies, 2 runs (144 atoms, 27 k-points, bands at 10 k-points, spin-polarised, cell with vacuum): 13 to 18 min each on 32 vCPUs (Intel Xeon).", "HSE06 single point with band energies (48 atoms, 8 k-points, bands at 2 k-points, spin-polarised): 2.4 min on 32 vCPUs (Intel Xeon).", "HSE06 single point (48 atoms, 6 k-points, spin-polarised, cell with vacuum): 2.8 min on 16 vCPUs (AMD EPYC).", "HSE06 single point, 3 runs (96 atoms, 8 k-points, spin-polarised, cell with vacuum): 34 to 44 min each on 32 vCPUs (Intel Xeon), summing to 1.9 h.", "Together these used 152 vCPU-hours.", "These runs were for 5 cuts of its faces together."]}}